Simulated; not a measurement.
{"formula": "ScVO4", "space_group": "I4_1/a", "property": "vacancy", "of": {"defect": "Sc vacancy", "charge": 0}, "method": {"name": "r²SCAN supercell, relaxed in a fixed cell", "program": "dft", "known_error": "In 25 pure metals the vacancy's energy was 0.3 eV from the measured one on average and up to 1.1 eV off, and five vacancies other than O's in compounds with a gap were 0.2 to 1.1 eV too low; no alloy or metallic compound was checked, and of magnetic compounds only two oxides, whose O vacancies were 0.3 and 0.9 eV too high."}, "notes": ["It is in a supercell of 108 atoms that repeats every 10.6 Å.", "In the compound the chemical potential of Sc is at most its element's, and wherever it is lower, the vacancy costs less by as much.", "Only the neutral defect was calculated, though in a crystal with a gap a charged one may cost less.", "The remaining notes are on the crystal's structure and ground state.", "In our tests on thirteen oxides of pentavalent V, the gap in r²SCAN was from 13% narrower than the measured one to 30% wider, and more often wider."], "caution": "Some of these results are doubtful; see the notes after them.", "values": {"formation_energy_with_its_atom_put_in_its_element_eV": 13.92, "the_same_with_no_atom_moved_eV": 15.95, "element_as": "hcp Sc (space group P6_3/mmc, ferromagnetic in r²SCAN, unlike the real metal; the moments lower that metal by about 40 meV per Sc atom)", "change_of_net_moment_muB": 1.0}, "structure": {"origin_choice": 2, "cell": {"a": 4.851, "c": 10.621}, "sites": [["Sc", "4a", 0, 0.25, 0.125], ["V", "4b", 0, 0.25, 0.625], ["O", "16f", 0.1617, 0.0111, 0.2928]], "relaxed_in": "r²SCAN", "starting_structure": "a calculated one from the Open Quantum Materials Database"}, "ground_state": {"method": "r²SCAN", "program": "dft", "energy_above_hull_meV_per_atom": 24, "magnetic_order": "none"}, "notes_on_the_results": {"notes": ["Relaxing moves the nearest atoms: 8 O by between 0.13 Å inwards and 0.30 Å outwards. That counts only the distance from the site, and the whole move is up to 0.80 Å. The distances that shorten by 0.4 Å or more, to under 3.6 Å, are 2 O–V from 2.73 to 2.18 Å, 1 O–O from 2.80 to 1.32 Å, 2 O–Sc from 3.52 to 3.09 Å, 2 O–V from 3.77 to 3.00 Å, 2 O–V from 3.80 to 3.39 Å, 2 O–O from 3.33 to 2.84 Å and 4 more, which may include new bonds.", "The crystal's gap in r²SCAN is 2.77 eV, and the vacancy leaves 1.0 empty states in it, about 1.1 eV above the valence band, and 2.0 empty states in it, about 2.4 eV above the valence band. Further empty levels lie down to about 0.3 eV under the conduction band.", "Many real oxides, nitrides and halides trap a hole on one or two anions beside a cation's vacancy, and a functional without exact exchange tends to spread it. So such a vacancy's empty levels may lie much deeper in the gap, and nothing here shows that it is a shallow acceptor.", "A learned potential (PET-OMat) gave DFT its first guess. It also pushed the atoms around this vacancy to look for other minima, and the lowest that it reached in that way led DFT to the form that counts. Such a search can miss a still lower one. Four further starting structures for DFT had a new bond between two of the vacancy's anions. Those gave no clearly lower form. Also relaxed: the same site from a starting structure with bonded anions, 0.26 eV higher (its largest move is O's 0.95 Å and its shortest new contact is O–O at 1.41 Å); the same site from a starting structure with bonded anions, 0.32 eV higher (its largest move is O's 1.10 Å and its shortest new contact is O–O at 1.31 Å); the same site from a starting structure with bonded anions, 0.70 eV higher (its largest move is O's 1.49 Å and its shortest new contact is O–O at 1.32 Å); the same site from its first guess, 0.99 eV higher.", "The remaining notes are on the crystal's structure and ground state.", "The crystal lies 24 meV per atom above another structure of this formula, a measured one (COD 4501809) in space group I4_1/amd."]}, "run_times": {"this_property": ["The learned potential PET-OMat, relaxations of a supercell with a vacancy (107 atoms, 1 defect position): 92 s on 16 vCPUs (Intel Xeon).", "r²SCAN relaxation in a fixed cell, 12 runs (4 k-points): from 34 s (107 atoms, 5 steps) to 3.4 min (107 atoms, spin-polarised, 13 steps) on 16 vCPUs (AMD EPYC), summing to 17 min.", "r²SCAN single point, 14 runs (107 atoms, spin-polarised): from 29 s (4 k-points) to 3.0 min (3×3×3 k-mesh) on 16 vCPUs (AMD EPYC), summing to 12 min.", "r²SCAN single point, 2 runs (12 atoms): 6 s (36 k-points) and 10 s (243 k-points) on 4 vCPUs (AMD EPYC).", "Together these used 8.2 vCPU-hours.", "Its runs, timed or not, include those on the perfect crystal, but not any shared ones behind its element's energy."]}}